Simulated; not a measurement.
{"formula": "Y3MoO7", "space_group": "C222_1", "property": "electronic permittivity and Born charges", "method": {"name": "HSE06 perturbation theory, with the ions held, on the structure from r²SCAN+U (U = 2.7 eV on Mo), in its magnetic order", "program": "dft", "known_error": "In our tests of HSE06 on 15 magnetic insulators, beside four in which it gave no value or didn't finish, the electronic permittivity was typically 6% from the measured one, and no crystal's mean error was much over 10%, except in two compounds of Eu, whose values were 20 and 51% too high, but no tested crystal had a moment on a 4d or 5d metal."}, "notes": ["The indices and the reflectance, at normal incidence, hold well below the gap and above the vibrations, and the polarisability is by Clausius and Mossotti's relation. A single permittivity is a mean over directions, and the single index and the reflectance follow from the mean electronic permittivity. The principal indices are listed lowest first, and the birefringence is their spread.", "Tensors have x along a and y in the plane of a and b, and a Born tensor is that of the atom at its site's listed position, with a row for each direction of the field. An element's sites are numbered in the structure's order.", "The remaining notes are on the crystal's structure and ground state.", "The gap in r²SCAN+U may be too narrow, but a U on Mo or W can also open a gap in a crystal that is really a metal.", "r²SCAN+U can choose the wrong magnetic order, or give one to a crystal that really has none.", "A U can give moments to a compound with one d electron that really has none, as it does the metal SrVO₃, and VO₂, whose ions really pair."], "caution": "Some of these results are doubtful; see the notes after them.", "structure": {"cell": {"a": 7.446, "b": 10.436, "c": 7.406}, "sites": [["Y", "4a", 0.0251, 0, 0], ["Y", "8c", 0.2321, 0.2675, 0.7545], ["Mo", "4a", 0.5017, 0, 0], ["O", "4b", 0, 0.1306, 0.25], ["O", "4b", 0, 0.5727, 0.25], ["O", "4b", 0, 0.8631, 0.25], ["O", "8c", 0.1872, 0.375, 0.0354], ["O", "8c", 0.2026, 0.3782, 0.4736]], "relaxed_in": "r²SCAN+U (U = 2.7 eV on Mo)", "starting_structure": "a calculated one from the Alexandria database"}, "values": {"electronic_permittivity": 4.42, "refractive_index": 2.1, "principal_refractive_indices": [2.073, 2.112, 2.121], "birefringence": 0.048, "reflectance_below_the_gap": 0.126, "electronic_polarisability_Å3_per_formula_unit": 18.3, "electronic_permittivity_tensor": [[4.5, 0, 0], [0, 4.46, 0], [0, 0, 4.3]], "born_charges_e": [{"site": "Y1", "mean": 3.83, "tensor": [[4.11, 0, 0], [0, 3.26, 0.01], [0, 0.02, 4.12]]}, {"site": "Y2", "mean": 4.01, "tensor": [[3.86, -0.38, -0.15], [0.04, 4.55, 0.15], [-0.04, -0.05, 3.63]]}, {"site": "Mo", "mean": 6.81, "tensor": [[7.27, 0, 0], [0, 6.81, 0.45], [0, 1.46, 6.36]]}, {"site": "O1", "mean": -2.58, "tensor": [[-2.89, 0, 0.11], [0, -2.41, 0], [0.12, 0, -2.44]]}, {"site": "O2", "mean": -2.69, "tensor": [[-1.6, 0, 0.03], [0, -1.8, 0], [0.03, 0, -4.68]]}, {"site": "O3", "mean": -2.66, "tensor": [[-2.88, 0, 0.14], [0, -2.76, 0], [0.12, 0, -2.34]]}, {"site": "O4", "mean": -2.7, "tensor": [[-2.79, 1.44, -0.25], [1.53, -3.25, 0.24], [-0.38, 0.35, -2.07]]}, {"site": "O5", "mean": -2.67, "tensor": [[-3.07, 1.09, 0.15], [0.96, -2.85, -0.15], [0.36, -0.33, -2.08]]}]}, "ground_state": {"method": "r²SCAN+U", "program": "dft", "energy_above_hull_meV_per_atom": 1, "magnetic_order": "ferromagnetic", "kind_of_order_is_decided_in_this_method": false}, "notes_on_the_results": {"notes": ["Where the gap without exact exchange is narrow or closed, as it is here, HSE06's electronic permittivity can be far off.", "The structure's stability wasn't tested in HSE06. In r²SCAN+U a vibration at Γ is imaginary, at 69i cm⁻¹.", "The remaining notes are on the crystal's structure and ground state.", "The magnetic order is undecided, since the lowest states are too close to rank with confidence.", "The gap depends on the order: in r²SCAN+U and on the same k-points, another state, with opposed spins and no net moment, has a gap that is 0.17 eV wider."]}, "run_times": {"this_property": ["HSE06 single point (22 atoms, 32 k-points, spin-polarised): 3.7 min on 16 vCPUs (AMD EPYC).", "HSE06 DFPT permittivity and Born charges with their ground state (22 atoms, 32 k-points, spin-polarised): 41 min on 32 vCPUs (AMD EPYC).", "Together these used 23 vCPU-hours."]}}